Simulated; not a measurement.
{"formula": "CaPdP2O7", "space_group": "Imma", "property": "Seebeck coefficient against doping and temperature", "of": {"carriers": "electrons"}, "method": {"name": "Boltzmann equation at a constant relaxation time, on r²SCAN's bands with spin–orbit coupling", "program": "The DFT code and BoltzTraP2 26.3.1", "known_error": "In our tests on 18 doped crystals with gaps under 1 eV in r²SCAN, it missed 76 measured coefficients by 24 μV/K in the median, and nine in ten by under 100."}, "notes": ["BoltzTraP2 interpolated the bands from 350 k-points that symmetry leaves distinct, and misses further points near the edges by about 1 meV.", "Each mass is that of one parabolic band with as many electrons and the same conductivity or Seebeck coefficient. Those are of the electrons alone, and count the undoped crystal's own among them.", "While one sign of carrier conducts, the coefficient depends on how the relaxation time changes with energy, and not on its length. The second set of values has scattering in proportion to the density of states, which in doped crystals missed measurements by more, nearly always falling short, and sometimes had the wrong sign.", "The highest power factor is sought among the dopings of 10¹⁷ to 10²¹ per cm³ that give the coefficient the carriers' own sign, and leave the Fermi level within 0.5 eV of the gap.", "Doping only moves the Fermi level in the static crystal's bands, which is crude at 10²¹ per cm³. Phonon drag and polarons are left out, and whether the crystal can be so doped or so heated isn't calculated."], "caution": "Some of these results are doubtful; see the notes after them.", "structure": {"cell": {"a": 5.873, "b": 12.963, "c": 7.26}, "sites": [["Ca", "4a", 0, 0, 0], ["Pd", "4c", 0.25, 0.25, 0.25], ["P", "8h", 0, 0.1398, 0.5616], ["O", "4e", 0, 0.25, 0.6632], ["O", "8h", 0, 0.0574, 0.7031], ["O", "16j", 0.2192, 0.1374, 0.4434]], "relaxed_in": "r²SCAN", "starting_structure": "a calculated one from the Materials Cloud three-dimensional crystals database, as copied in the data set Massive Atomic Diversity"}, "values": {"net_doping_per_cm3": [1e+18, 1e+19, 1e+20, 1e+21], "seebeck_coefficient_microvolt_per_K": {"300 K": [-686, -487, -289, -101], "600 K": [147, -513, -343, -144], "900 K": [424, 329, -286, -166]}, "seebeck_coefficient_with_scattering_by_density_of_states_microvolt_per_K": {"300 K": [-656, -458, -260, -69], "600 K": [548, -432, -318, -121], "900 K": [540, 537, -73, -145]}, "seebeck_coefficient_by_axis_microvolt_per_K": {"a": {"300 K": [-693, -495, -297, -111], "600 K": [369, -500, -354, -157], "900 K": [468, 420, -240, -176]}, "b": {"300 K": [-865, -666, -465, -223], "600 K": [-782, -615, -415, -197], "900 K": [-572, -552, -401, -191]}, "c": {"300 K": [-672, -474, -275, -78], "600 K": [-699, -520, -321, -118], "900 K": [-542, -506, -346, -144]}}, "conductivity_over_relaxation_time_1e18_per_ohm_m_s": {"300 K": [0.0059, 0.059, 0.58, 4.7], "600 K": [0.011, 0.04, 0.39, 3.3], "900 K": [0.27, 0.19, 0.3, 2.4]}, "conductivity_over_relaxation_time_by_axis_1e18_per_ohm_m_s": {"a": {"300 K": [0.0088, 0.088, 0.86, 7.3], "600 K": [0.026, 0.065, 0.62, 5.5], "900 K": [0.76, 0.52, 0.53, 4.2]}, "b": {"300 K": [0.00029, 0.0029, 0.031, 0.56], "600 K": [0.00064, 0.0053, 0.053, 0.59], "900 K": [0.0047, 0.0074, 0.048, 0.47]}, "c": {"300 K": [0.0087, 0.087, 0.85, 6.2], "600 K": [0.0061, 0.05, 0.49, 3.8], "900 K": [0.03, 0.049, 0.31, 2.5]}}, "undoped_seebeck_coefficient_microvolt_per_K": {"600 K": 572, "900 K": 430}, "undoped_seebeck_coefficient_with_scattering_by_density_of_states_microvolt_per_K": {"600 K": 730, "900 K": 539}, "undoped_seebeck_coefficient_by_axis_microvolt_per_K": {"a": {"600 K": 652, "900 K": 470}, "b": {"600 K": -789, "900 K": -573}, "c": {"600 K": -763, "900 K": -546}}, "undoped_conductivity_over_relaxation_time_1e18_per_ohm_m_s": {"600 K": 0.017, "900 K": 0.28}, "undoped_conductivity_over_relaxation_time_by_axis_1e18_per_ohm_m_s": {"a": {"600 K": 0.047, "900 K": 0.8}, "b": {"600 K": 0.00028, "900 K": 0.0044}, "c": {"600 K": 0.0026, "900 K": 0.029}}, "undoped_carriers_of_each_sign_per_cm3": {"600 K": 5e+17, "900 K": 8.9e+18}, "fermi_level_above_the_conduction_band_bottom_eV": {"300 K": [-0.16, -0.1, -0.04, 0.05], "600 K": [-0.35, -0.24, -0.12, 0.01], "900 K": [-0.41, -0.37, -0.23, -0.03]}, "conductivity_mass_in_electron_masses": {"300 K": [4.8, 4.8, 4.9, 6.0], "600 K": [7.1, 7.2, 7.3, 8.6], "900 K": [10, 10, 10, 12]}, "seebeck_mass_in_electron_masses": {"300 K": [4.4, 4.4, 4.3, 3.6], "600 K": [3.4, 3.4, 3.3, 2.9], "900 K": [2.7, 2.7, 2.7, 2.4]}, "highest_power_factor_over_relaxation_time_1e10_W_per_m_K2_s": {"300 K": 6.5, "600 K": 7.6, "900 K": 6.8}, "doping_at_that_power_factor_per_cm3": {"300 K": 4e+20, "600 K": 6e+20, "900 K": 7e+20}, "seebeck_coefficient_at_that_power_factor_microvolt_per_K": {"300 K": -179, "600 K": -194, "900 K": -192}, "gap_of_these_bands_eV": 0.77}, "ground_state": {"method": "r²SCAN", "program": "dft", "energy_above_hull_meV_per_atom": 0, "magnetic_order": "none"}, "notes_on_the_results": {"notes": ["The undoped crystal's own electrons and holes change the coefficient by 10 μV/K or more up to 10¹⁹ per cm³ at 600 K and up to 10²⁰ at 900 K, and the second set's often at heavier doping and lower temperature too. Those values, of which some even have their sign reversed, hang on the gap, and on giving electrons and holes the same relaxation time. r²SCAN usually makes a gap too narrow. HSE06 gives these bands a gap of 2.38 eV.", "The bands have a gap of 0.77 eV, against a gap of 0.76 eV without spin–orbit coupling.", "Within 0.3 eV of their bottom, the conduction bands have minima at the zone-boundary point k = (0, 0.5, 0.5) (one valley) and at the zone-boundary point k = (0.5, 0.5, 0) (one valley, 0.22 eV higher). Here k is in the reciprocal axes of the conventional cell. Valleys with a barrier of under 15 meV between them count as one.", "The undoped values hang on the gap, and the coefficient above all on the assumption that electrons and holes have the same relaxation time. At 300 K the gap is too wide for the sums to give them.", "The values without an axis are for grains of all orientations side by side. It can conduct under 5% as well along b and along c as it does at best, so the coefficient there is of little use, and a few carriers of the other sign can set it.", "The remaining notes are on the crystal's structure and ground state.", "In our tests on compounds of Rh, Ir, Pd, Pt or Au with oxygen or a halogen, so narrow a gap in r²SCAN was typically 45 to 65% narrower than HSE06's, which may itself be too wide."]}, "run_times": {"this_property": ["r²SCAN+SOC single point with band energies, 3 runs (22 atoms, 72 k-points): from 32 s (bands at 30 k-points) to 93 s (bands at 248 k-points) on 16 vCPUs (AMD EPYC), summing to 3.0 min.", "BoltzTraP2, band interpolation and Boltzmann transport (22 atoms, 3 bands, 350 irreducible k-points): 3 s on 4 vCPUs (AMD EPYC).", "BoltzTraP2, band interpolation and search for valleys (22 atoms, 3 bands, 350 irreducible k-points): 3 s on 4 vCPUs (AMD EPYC).", "Together these used 49 vCPU-minutes."]}}